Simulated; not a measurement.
{"formula": "AgZnScCl6", "space_group": "P-31c", "property": "orbital make-up of the electronic states", "method": {"name": "r²SCAN, with Löwdin's projections of the states", "program": "our DFT code", "known_error": "In our tests on 61 crystals, our DFT code and VASP agreed within 0.05 eV on a centre and 1 point on a share nine times in ten, but another choice of orbitals often changes a share by 10 to 60% of itself, and typically moves a centre by 0.1 eV, or by 0.3 for an early metal's d and 0.7 for a metal's p."}, "notes": ["Our DFT code projects the states on free atoms' orbitals, made orthogonal by Löwdin's method, and our own script averages over energy, so counts and shares are approximate.", "A shell's centre is the mean energy of the middle 80% of its filled states, over all its element's atoms, and its marks are the means around their 10% and 90% points. Its count includes its share of the bonds, so a formally empty shell has one too.", "In our tests against measurement (in arXiv:1505.05245 and arXiv:2007.11150), r²SCAN put the d states of Zn and Cd 1.6 to 3.2 eV too high.", "The shares of the highest filled and the lowest empty state are means over any states that are degenerate with them. Those within 0.3 eV can differ, since a flatter band nearby can outweigh that state.", "The rest of the states lies in shells that aren't named, such as most elements' outer s, or in no orbital, as between the atoms. Most metals' empty p shells aren't projected on, so their neighbours' counts and shares take in part of that weight.", "The d shell of Sc is wide enough to take in part of the neighbours' states, so its weight in the filled states can be too high.", "The remaining notes are on the crystal's structure and ground state.", "r²SCAN puts Cu's and Ag's filled d levels too high, so such a compound's gap is typically 1 to 2 eV too narrow, and can close."], "structure": {"cell": {"a": 6.338, "c": 11.999}, "sites": [["Ag", "2b", 0, 0, 0], ["Zn", "2c", "1/3", "2/3", 0.25], ["Sc", "2d", "2/3", "1/3", 0.25], ["Cl", "12i", 0.0038, 0.3586, 0.1329]], "relaxed_in": "r²SCAN", "starting_structure": "a calculated one from the Alexandria database"}, "values": {"filled_shells": {"Ag 4d": {"electrons_per_atom": 9.9, "centre_eV": -1.41, "lower_mark_eV": -3.0, "upper_mark_eV": -0.3}, "Zn 3d": {"electrons_per_atom": 10.0, "centre_eV": -5.74, "lower_mark_eV": -5.9, "upper_mark_eV": -4.8}, "Sc 3d": {"electrons_per_atom": 1.5, "centre_eV": null, "lower_mark_eV": null, "upper_mark_eV": -1.3}, "Cl 3p": {"electrons_per_atom": 5.5, "centre_eV": -2.46, "lower_mark_eV": -4.2, "upper_mark_eV": -1.0}}, "shares_within_0.3_eV_of_the_valence_band_top_percent": {"Ag 4d": 51, "Cl 3p": 45, "Sc 3d": 1, "Zn 3d": 1, "the rest": 2}, "shares_within_0.3_eV_of_the_conduction_band_bottom_percent": {"Sc 3d": 82, "Cl 3p": 7, "the rest": 11}, "shares_of_the_highest_filled_state_percent": {"Ag 4d": 50, "Cl 3p": 47, "Sc 3d": 1, "Zn 3d": 1, "the rest": 2}, "shares_of_the_lowest_empty_state_percent": {"Sc 3d": 77, "Cl 3p": 4, "the rest": 19}}, "ground_state": {"method": "r²SCAN", "program": "our DFT code", "energy_above_hull_meV_per_atom": 23, "magnetic_order": "none"}, "notes_on_the_results": {"notes": ["Part of Sc 3d lies far down, among the s bands, which pull its lower mark down to −12.0 eV, and can pull its centre too, which comes out at −3.50 eV, so neither is given as a value.", "Energies are from the valence-band top, and states are counted down to −12 eV, or −17 for Zn 3d, Sc 3d and Cl 3p. A shell may have gaps between its marks, so its centre is a mean and needn't be a level. Weight in a distant band can pull a mark far out, and the centre too."]}, "run_times": {"this_property": ["Our DFT code, r²SCAN single point with density of states (18 atoms, 75 k-points, 500-point k-mesh for the density of states): 11 s on 16 vCPUs (AMD EPYC)."]}}